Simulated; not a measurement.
{"material": "amorphous SiO₂/largely crystalline HfO₂ with an oxide layer of 50% Tb and 50% Tm", "family": "dipole layers between amorphous silica and largely crystalline hafnia", "design": {"dopant": "Tb", "codopant": "Tm", "share": 50}, "added_cations_1e14_per_cm2": {"Tb": 3.63, "Tm": 3.63}, "method": "Learned potentials made this structure. NEP89 quenched the two films, and PET-MAD relaxed them, and then, with every mass set to 25 u, melted the middle of the stack at 5000 K, held it at 3200 K for 4.5 ps, cooled it to 1400 K in 9 ps and then to 100 K, and relaxed it. r²SCAN in our DFT code at 500 eV (PAW, Γ point, dipole correction) then relaxed it for up to 12 steps, towards 0.12 eV/Å. Atoms tagged 0 stayed where the potentials put them, and those tagged 2 moved as one body. The undoped stacks' and crystalline oxides' values were calculated beforehand in our DFT code, with the same PAW files. A threshold shift is the vacuum step of a blank, which is the same stack with a layer of HfO₂, less this stack's. The learned potential is poor for open 4f shells, so it melted Y in place of Tb, and only the DFT relaxation tells the two apart. There Tb is trivalent, with its 4f electrons held in the core, so their levels are left out of the gap. The learned potential is poor for open 4f shells, so it melted Lu in place of Tm, and only the DFT relaxation tells the two apart. There Tm is trivalent, with its 4f electrons held in the core, so their levels are left out of the gap.", "check_against_measurements": "This method missed its check: for six elements, differences between mean shifts were 0.32 V off, where 0.25 was allowed and predicting no change gives 0.44. That supports a large change's direction, and not its size. The other quantities are unchecked. No measured shift was compared for Tb. No measured shift was compared for Tm.", "limits": "There is no silicon channel, gate metal or fixed charge, and the layer was put at the interface by hand. The potentials have no explicit long-range electrostatics. PET-MAD's energies favour large dipoles more than r²SCAN's do, so it probably exaggerates differences between layers. The slab's free faces can set its gap. The melt's height is fixed by an assumed volume for each oxide, which the added thickness mostly repeats.", "note": "This is one small glass. Its step scatters from glass to glass by 0.6 to 1.2 V, depending on the layer, so only the mean of many is a prediction. A state's shares are as our DFT code divides it among the atoms, and another division would give other shares.", "caution": "Some of these results are doubtful; see the notes after them.", "zero_of_the_shifts": "The blank only adds HfO₂ to HfO₂, which should shift nothing, yet its vacuum step lies 0.26 ± 0.05 V from that of the stack with no layer, for an unknown cause. So the zero of these shifts is unsure by about that much, and those from the blank were mostly more negative than the measured ones.", "threshold_shift_of_all_cells_V": {"mean": -0.295, "standard_error": 0.077, "cells": 128, "mean_from_the_stack_with_no_layer": -0.03}, "r2SCAN": {"vacuum_step_hafnia_less_silica_eV": -0.551, "slab_gap_eV": 4.13, "highest_filled_state_shares": {"Si": 0.0, "O": 0.95, "Hf": 0.04, "Tb": 0.01, "Tm": 0.0}, "lowest_empty_state_shares": {"Si": 0.12, "O": 0.67, "Hf": 0.05, "Tb": 0.11, "Tm": 0.05}, "threshold_shift_V": -1.143, "largest_force_left_eV_per_angstrom": 0.077, "dopants": {"Tb": {"effective_coordination_number": 5.1, "oxygen_bond_angstrom": 2.264, "share_of_its_oxygens_on_Si": 0.42, "share_of_its_oxygens_on_Hf": 0.63}, "Tm": {"effective_coordination_number": 5.76, "oxygen_bond_angstrom": 2.237, "share_of_its_oxygens_on_Si": 0.5, "share_of_its_oxygens_on_Hf": 0.6}}, "Si_O_Si_bridges": 41, "oxygens_on_one_Si": 14, "O_O_bonds": 0}, "structure_from_the_learned_potentials": {"cell_angstrom": [10.5, 10.5, 29.0], "elements": "Si O O O O O Si O O O O O Si Si O Si O O O Si O O O Si O Si Si Si O O Si Si O Si Si Si O O O Si Si O Si O O Si O O O O O Si O Si O O O O Si O Si O Si O O O O O O O O O O O O O O O Hf Hf O O O O O Hf Hf Hf Hf O O O O O O O Hf O Hf Hf O Hf O Hf Hf O O O O O Hf O O O O O O Hf O O O Hf O O Hf Hf O Hf O O Hf O Hf Hf O Hf O O O O O O Hf Hf O O O O O Tb Tm Tb Tm O O O O O Tm Tb Tm O Tb O", "tags": "11011111001111111000010010000111011000100000100000101010101000101110011111122212122121211121221121222221222111211212211212111112221221221112221111111111111111111111", "positions_angstrom": [[0.866, 1.603, 11.3], [5.833, 7.358, 13.846], [5.498, 1.942, 7.62], [4.36, 9.382, 15.178], [0.151, 1.174, 12.651], [3.366, 8.278, 9.466], [2.522, 6.917, 9.176], [3.998, 4.517, 12.206], [8.62, 5.064, 6.521], [3.021, 6.167, 7.827], [4.039, 1.833, 12.163], [7.493, 3.732, 11.164], [4.716, 8.476, 10.323], [7.142, 5.848, 15.879], [5.552, 5.18, 10.245], [9.474, 4.067, 16.479], [4.701, 7.265, 11.412], [2.45, 4.68, 5.618], [6.457, 4.384, 7.849], [3.416, 8.642, 6.082], [3.221, 0.674, 7.26], [7.994, 5.718, 9.227], [1.993, 8.897, 6.877], [6.089, 3.212, 6.798], [1.505, 3.94, 18.781], [8.752, 9.887, 7.143], [2.376, 6.126, 6.312], [6.188, 8.374, 7.632], [5.011, 3.895, 5.795], [4.016, 1.516, 9.704], [4.287, 5.702, 11.079], [3.604, 0.697, 11.024], [9.232, 0.253, 5.843], [7.193, 5.191, 10.579], [7.312, 6.948, 13.257], [0.744, 7.982, 7.404], [3.233, 3.182, 7.613], [9.786, 8.64, 7.315], [1.015, 7.464, 8.936], [7.53, 5.58, 7.636], [8.826, 3.444, 6.422], [0.48, 1.343, 7.46], [0.002, 1.269, 5.901], [3.533, 9.895, 5.051], [2.842, 5.843, 10.343], [3.462, 3.5, 6.014], [7.404, 2.807, 5.95], [4.726, 8.61, 7.015], [8.807, 0.345, 8.462], [3.287, 2.171, 5.107], [6.169, 5.38, 19.602], [3.953, 1.818, 8.162], [1.784, 2.978, 11.488], [2.821, 0.724, 5.654], [5.664, 5.159, 15.749], [9.991, 2.781, 5.494], [4.566, 9.891, 11.178], [9.069, 2.975, 7.964], [2.76, 9.148, 15.147], [6.768, 6.92, 7.214], [9.789, 1.638, 8.521], [0.836, 6.633, 6.474], [3.042, 3.204, 12.484], [7.237, 9.408, 6.969], [2.026, 0.425, 11.016], [10.413, 1.789, 10.006], [10.354, 8.032, 15.288], [3.229, 7.18, 5.4], [1.272, 0.677, 5.14], [7.394, 6.286, 11.781], [7.894, 5.949, 14.41], [5.973, 8.521, 9.277], [3.02, 5.411, 16.221], [9.39, 8.02, 17.977], [9.045, 0.231, 18.191], [10.082, 5.434, 23.9], [2.025, 5.439, 23.939], [7.593, 3.691, 22.131], [2.418, 1.868, 18.509], [0.877, 0.184, 23.52], [0.415, 7.054, 13.028], [10.119, 3.683, 21.942], [2.026, 8.933, 23.939], [6.449, 0.268, 18.325], [4.826, 5.445, 23.881], [10.294, 0.142, 19.858], [3.457, 8.938, 22.404], [2.676, 5.448, 18.214], [10.311, 3.583, 19.806], [3.769, 8.888, 20.295], [4.828, 1.945, 23.882], [1.405, 6.927, 18.66], [10.119, 7.185, 21.943], [4.868, 7.19, 21.922], [0.971, 1.846, 20.002], [8.966, 1.976, 20.266], [8.71, 5.441, 22.427], [6.707, 7.293, 16.543], [8.709, 1.941, 22.426], [0.877, 7.186, 23.521], [7.595, 7.193, 22.131], [6.118, 0.193, 23.514], [4.827, 8.942, 23.878], [0.931, 6.52, 14.777], [0.878, 3.685, 23.521], [2.339, 0.185, 22.121], [4.867, 3.688, 21.926], [8.061, 8.406, 13.237], [9.419, 2.898, 15.313], [9.73, 0.358, 15.087], [6.119, 3.692, 23.514], [0.2, 5.008, 15.994], [6.205, 8.664, 19.561], [7.267, 5.443, 23.944], [3.726, 1.96, 20.247], [2.341, 3.688, 22.124], [10.082, 8.941, 23.898], [5.134, 7.053, 19.835], [3.678, 0.15, 18.405], [2.029, 1.934, 23.939], [6.268, 2.168, 19.868], [6.119, 7.193, 23.511], [3.604, 5.42, 20.183], [1.763, 10.175, 14.403], [2.485, 8.897, 18.699], [7.825, 1.465, 15.171], [0.988, 8.944, 20.087], [3.458, 1.938, 22.407], [7.269, 1.944, 23.949], [7.591, 0.194, 22.132], [5.049, 3.736, 19.839], [7.266, 8.944, 23.945], [3.457, 5.44, 22.406], [5.116, 0.159, 19.771], [2.338, 7.188, 22.12], [8.709, 8.944, 22.425], [8.953, 8.985, 20.367], [7.131, 2.378, 16.78], [9.492, 5.449, 20.146], [4.866, 0.191, 21.926], [10.086, 1.935, 23.895], [10.117, 0.181, 21.94], [10.126, 7.38, 19.72], [7.738, 1.783, 18.516], [4.042, 3.563, 18.079], [2.694, 7.585, 14.576], [8.174, 5.001, 16.754], [7.292, 10.114, 15.83], [2.184, 8.89, 16.662], [10.42, 9.596, 16.733], [7.44, 8.944, 17.812], [4.24, 3.412, 15.798], [0.91, 1.773, 14.77], [5.977, 2.658, 14.466], [9.494, 3.248, 17.945], [7.247, 0.734, 13.273], [1.184, 0.099, 18.27], [4.017, 7.222, 18.102], [4.523, 6.995, 15.791], [6.31, 2.458, 12.43], [6.275, 9.475, 14.144], [2.643, 3.142, 14.019], [10.163, 9.151, 13.424], [2.26, 2.094, 16.492]]}, "structure_after_r2SCAN": {"cell_angstrom": [10.5, 10.5, 29.0], "elements": "Si O O O O O Si O O O O O Si Si O Si O O O Si O O O Si O Si Si Si O O Si Si O Si Si Si O O O Si Si O Si O O Si O O O O O Si O Si O O O O Si O Si O Si O O O O O O O O O O O O O O O Hf Hf O O O O O Hf Hf Hf Hf O O O O O O O Hf O Hf Hf O Hf O Hf Hf O O O O O Hf O O O O O O Hf O O O Hf O O Hf Hf O Hf O O Hf O Hf Hf O Hf O O O O O O Hf Hf O O O O O Tb Tm Tb Tm O O O O O Tm Tb Tm O Tb O", "tags": "11011111001111111000010010000111011000100000100000101010101000101110011111122212122121211121221121222221222111211212211212111112221221221112221111111111111111111111", "positions_angstrom": [[0.936, 1.724, 11.267], [5.98, 7.607, 13.748], [5.498, 1.942, 7.62], [4.546, 9.66, 15.116], [0.251, 1.39, 12.65], [3.382, 8.297, 9.453], [2.54, 6.934, 9.179], [4.182, 4.515, 12.08], [8.62, 5.064, 6.521], [3.021, 6.167, 7.827], [4.083, 1.869, 12.17], [7.598, 3.934, 11.202], [4.726, 8.515, 10.321], [7.354, 6.2, 15.786], [5.671, 5.355, 10.165], [9.677, 4.429, 16.415], [4.713, 7.319, 11.417], [2.45, 4.68, 5.618], [6.457, 4.384, 7.849], [3.416, 8.642, 6.082], [3.221, 0.674, 7.26], [8.082, 5.772, 9.171], [1.993, 8.897, 6.877], [6.089, 3.212, 6.798], [1.734, 4.314, 18.74], [8.752, 9.887, 7.143], [2.376, 6.126, 6.312], [6.188, 8.374, 7.632], [5.011, 3.895, 5.795], [4.031, 1.558, 9.705], [4.379, 5.764, 11.016], [3.63, 0.743, 11.033], [9.232, 0.253, 5.843], [7.298, 5.361, 10.565], [7.449, 7.207, 13.152], [0.744, 7.982, 7.404], [3.233, 3.182, 7.613], [9.786, 8.64, 7.315], [1.03, 7.471, 8.933], [7.53, 5.58, 7.636], [8.826, 3.444, 6.422], [0.48, 1.343, 7.46], [0.002, 1.269, 5.901], [3.533, 9.895, 5.051], [2.907, 5.854, 10.326], [3.462, 3.5, 6.014], [7.404, 2.807, 5.95], [4.726, 8.61, 7.015], [8.807, 0.345, 8.462], [3.287, 2.171, 5.107], [6.422, 5.738, 19.533], [3.953, 1.818, 8.162], [1.9, 3.074, 11.384], [2.821, 0.724, 5.654], [5.888, 5.493, 15.709], [9.991, 2.781, 5.494], [4.583, 9.938, 11.146], [9.069, 2.975, 7.964], [2.943, 9.455, 15.103], [6.768, 6.92, 7.214], [9.789, 1.638, 8.521], [0.836, 6.633, 6.474], [3.144, 3.283, 12.409], [7.237, 9.408, 6.969], [2.047, 0.492, 11.01], [10.442, 1.826, 9.988], [10.519, 8.368, 15.219], [3.229, 7.18, 5.4], [1.272, 0.677, 5.14], [7.504, 6.539, 11.674], [8.083, 6.235, 14.301], [5.982, 8.556, 9.267], [3.254, 5.718, 16.193], [9.664, 8.367, 17.935], [9.299, 0.588, 18.14], [10.377, 5.798, 23.858], [2.32, 5.804, 23.897], [7.888, 4.056, 22.089], [2.663, 2.225, 18.489], [1.172, 0.549, 23.478], [0.561, 7.452, 12.912], [10.414, 4.048, 21.9], [2.321, 9.298, 23.897], [6.715, 0.625, 18.32], [5.121, 5.81, 23.839], [10.552, 0.5, 19.814], [3.752, 9.303, 22.362], [2.935, 5.792, 18.19], [10.55, 3.951, 19.76], [4.039, 9.247, 20.248], [5.123, 2.309, 23.84], [1.67, 7.266, 18.662], [10.414, 7.55, 21.901], [5.163, 7.555, 21.88], [1.225, 2.216, 19.96], [9.23, 2.335, 20.215], [9.005, 5.806, 22.385], [6.944, 7.69, 16.374], [9.004, 2.306, 22.385], [1.172, 7.551, 23.479], [7.89, 7.558, 22.089], [6.413, 0.558, 23.472], [5.122, 9.307, 23.836], [1.071, 6.876, 14.646], [1.173, 4.05, 23.48], [2.634, 0.55, 22.079], [5.162, 4.053, 21.884], [8.204, 8.661, 13.134], [9.598, 3.238, 15.271], [9.896, 0.699, 15.072], [6.414, 4.057, 23.472], [0.403, 5.34, 15.878], [6.467, 8.996, 19.51], [7.562, 5.808, 23.902], [3.997, 2.313, 20.205], [2.636, 4.053, 22.082], [10.377, 9.306, 23.857], [5.392, 7.404, 19.793], [3.94, 0.506, 18.361], [2.324, 2.299, 23.897], [6.543, 2.553, 19.825], [6.414, 7.558, 23.469], [3.874, 5.775, 20.146], [1.933, 10.515, 14.43], [2.74, 9.246, 18.669], [7.998, 1.805, 15.138], [1.254, 9.304, 20.051], [3.753, 2.302, 22.365], [7.564, 2.309, 23.907], [7.886, 0.559, 22.09], [5.314, 4.099, 19.799], [7.562, 9.309, 23.903], [3.752, 5.805, 22.365], [5.364, 0.521, 19.734], [2.633, 7.553, 22.078], [9.004, 9.308, 22.383], [9.223, 9.354, 20.312], [7.341, 2.738, 16.744], [9.741, 5.81, 20.122], [5.161, 0.556, 21.884], [10.382, 2.3, 23.853], [10.412, 0.546, 21.898], [10.394, 7.733, 19.679], [7.994, 2.143, 18.473], [4.273, 3.902, 18.048], [2.848, 7.901, 14.519], [8.398, 5.392, 16.687], [7.489, 10.477, 15.845], [2.415, 9.189, 16.631], [10.679, 9.94, 16.685], [7.704, 9.301, 17.78], [4.434, 3.739, 15.776], [1.071, 2.114, 14.788], [6.128, 2.932, 14.403], [9.72, 3.633, 17.889], [7.426, 0.959, 13.263], [1.452, 0.449, 18.244], [4.274, 7.561, 18.048], [4.706, 7.31, 15.751], [6.382, 2.594, 12.374], [6.51, 9.709, 14.19], [2.756, 3.366, 13.936], [10.264, 9.52, 13.356], [2.453, 2.451, 16.472]]}, "notes_on_the_results": {"known_limit": "Where our DFT code holds a lanthanide's 4f shell in the core, it uses pslibrary's PAW files with an added f projector. That projector was set by agreement with VASP, so a repeat in VASP isn't wholly independent. "}, "run_times": ["melt and quench of 2 cells with the learned potential PET-MAD, 64 runs (164 atoms): 1,967 to 5,433 s each on 4 vCPUs (AMD EPYC, Intel Xeon).", "r²SCAN relaxation in our DFT code, 128 runs (164 atoms): 155 to 978 s each on 16 vCPUs (AMD EPYC, Intel Xeon).", "HSE06 single point in our DFT code, 4 runs (164 atoms): 608 to 1,750 s each on 16 vCPUs (AMD EPYC, Intel Xeon)."]}